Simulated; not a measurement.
{"material": "A free film of antipolar orthorhombic (Pbca) ZrO2 with (100) faces, 6 layers of cations thick, at its crystal's own lattice, with 2 × (O replaced by 2 F) on each face of the cell", "series": ["A free film of antipolar orthorhombic (Pbca) ZrO2 with (100) faces, 6 layers of cations thick, at its crystal's own lattice, with both faces ended alike. What changes is the ending.", "A free film of ZrO2 with faces that come from the fluorite cube's {100}, 6 layers of cations thick, at its crystal's own lattice, with 2 × (O replaced by 2 F) on each face of the cell. What changes is the phase and its face.", "A free film of a compound in the phase antipolar orthorhombic (Pbca) with (100) faces, 6 layers of cations thick, at its crystal's own lattice, with 2 × (O replaced by 2 F) on each face of the cell. What changes is the compound.", "A free film of antipolar orthorhombic (Pbca) ZrO2 with (100) faces, 6 layers of cations thick, at its crystal's own lattice, with n × (O replaced by 2 F) on each face of the cell. What changes is the number n."], "method": "Plane-wave PAW DFT in VASP 6.6.1, with static nuclei and a 600 eV cutoff, on a neutral periodic film of Zr12O20F8 with 14 Å of vacuum and a dipole correction. It was cut from the crystal's r²SCAN+rVV10 structure (indexed on a cell of 10.068, 5.263 and 5.085 Å at 90.0°, 90.0° and 90.0°), with a face of 5.085 × 5.263 Å at 90.0°. Energies are on a 2×2 k-mesh that is shifted off Γ. Levels are on a 2×2 one with Γ, which can miss a band's edge, and so are HSE06's energies, as differences from r²SCAN+rVV10's. One-shot HSE06 is HSE06's energy and levels on r²SCAN+rVV10's orbitals, without self-consistency. There is no vibrational energy, substrate or electrode. The learned potential PET-MAD, with an electrostatic term of ours, relaxed 594 arrangements of a face on 1 cut of the crystal, with the inside held, and then 28 whole films. It also relaxed 1 start made from the forms that like films take at another thickness or strain, in a smaller cell or in a like compound. This film comes from such a start. With steps from PET-MAD, r²SCAN+rVV10 relaxed 2 structures, and this is the lowest that keeps the phase. The others ended +0.81 eV from it. No larger cell was searched, and no other phase unless this film or a like one fell into it. Every atom was free, with no symmetry. The other functionals' values are single points on that structure and on its crystal's. By our own marks, a film keeps its phase if at most a twentieth of its middle layers' bonds break, as few are new, and as vectors they lie within 0.35 Å of the crystal's on average. A bond that moves by over 1.2 Å counts as broken.", "known_errors": ["We have no measured energy for this sort of ending.", "The crystals' ionisation energies in HSE06, one-shot or self-consistent, against 9 from photoemission on oxides and GaN: 7% off on average (our mark is 10%), and 3 are too large in size; the changes between them are 71% off (mark 50%), and 24 of 27 go the right way. This missed our marks.", "A search with twice the effort, from another seed, found a lower form, by over 0.02 J/m², in 3 of 34 films with an ending or moved ions that keep their phase. The largest gain was 0.09 J/m², or 8% of their mean surface energy.", "The records give the forms so found, but a film with no such start may have missed as much.", "In PBEsol, Quantum ESPRESSO's energies for each area differ from VASP's by 1.1% on average, in 82 of our bare films.", "On average over the 319 of our bare ZrO2 films that had both, one-shot HSE06 differs from self-consistent HSE06 by 0.2% in the energy for each area, +0.05 eV (+0.6%) in the ionisation energy and +0.12 eV (+2.4%) in the gap."], "doubts": ["Some of these results are doubtful; see the notes after them."], "thickness_at_the_crystal's_density_nm": 1.51, "r²SCAN+rVV10_phase": "Of the 44 bonds that its middle has as cut, it has broken 0, and it has made 0 new. As vectors they lie 0.01 Å from the crystal's. The coordination there is 6.8. So it keeps its phase.", "energies": {"about": "The film's energy over that of its crystal and the gases, for the area of its two faces, so it's their mean. The cell takes up 8 HF and gives off 4 H2O, as free molecules at 0 K.", "surface_energy_J_per_m2": {"r²SCAN+rVV10": -1.278, "r²SCAN": -1.422, "PBEsol": -1.178, "LDA": -1.335, "one-shot HSE06": -1.286, "HSE06": -1.292}, "the_compound's_usual_phase": "monoclinic (P2₁/c)", "the_film's_energy_over_that_phase's_crystal_and_the_gases_meV_per_cation": {"r²SCAN+rVV10": -334.8, "r²SCAN": -356.2, "PBEsol": -286.9, "LDA": -345.3, "one-shot HSE06": -303.6, "HSE06": -304.5}, "its_own_crystal's_part_of_that_meV_per_cation": {"r²SCAN+rVV10": 21.0, "r²SCAN": 39.8, "PBEsol": 41.0, "LDA": 26.4, "one-shot HSE06": 54.5, "HSE06": 55.1}, "coverage": "7.47 × (O replaced by 2 F) per nm²", "energy_of_the_change_from_the_bare_film_eV": {"for": "each (O replaced by 2 F)", "r²SCAN+rVV10": -2.836, "r²SCAN": -2.756, "PBEsol": -2.425, "LDA": -2.743, "one-shot HSE06": -2.54, "HSE06": -2.542, "methods_agree_on_the_sign": "yes"}}, "r²SCAN+rVV10_stress": {"about": "The film's stress beyond its crystal's, as the mean of its two faces. It's positive where a face would shrink, and x is along the cell's first axis.", "surface_stress_N_per_m": {"xx": 0.85, "yy": -0.03, "xy": 0.0}}, "levels_eV": {"the_top's_vacuum_over_the_bottom's": {"r²SCAN+rVV10": 0.0, "r²SCAN": 0.0, "PBEsol": 0.0, "LDA": 0.0, "HSE06": 0.0}, "about_the_edges": "Against the vacuum beside each face. The film's own edges are its last filled and first empty levels, wherever in the film they lie. The crystal's edges are those of the bulk, placed by the mean potential at the middle layers' cations, so they leave out surface states and confinement.", "the_film's_own_edges": {"r²SCAN+rVV10": {"top": {"ionisation_energy": 8.22, "electron_affinity": 3.82}, "bottom": {"ionisation_energy": 8.22, "electron_affinity": 3.82}, "gap": 4.4}, "one-shot HSE06": {"top": {"ionisation_energy": 8.99, "electron_affinity": 3.35}, "bottom": {"ionisation_energy": 8.99, "electron_affinity": 3.35}, "gap": 5.64}, "HSE06": {"top": {"ionisation_energy": 9.03, "electron_affinity": 3.48}, "bottom": {"ionisation_energy": 9.03, "electron_affinity": 3.48}, "gap": 5.55}}, "the_crystal's_edges": {"r²SCAN+rVV10": {"top": {"ionisation_energy": 8.27, "electron_affinity": 3.91}, "bottom": {"ionisation_energy": 8.27, "electron_affinity": 3.91}, "gap": 4.35}, "one-shot HSE06": {"top": {"ionisation_energy": 9.02, "electron_affinity": 3.45}, "bottom": {"ionisation_energy": 9.02, "electron_affinity": 3.45}, "gap": 5.57}, "HSE06": {"top": {"ionisation_energy": 9.07, "electron_affinity": 3.58}, "bottom": {"ionisation_energy": 9.06, "electron_affinity": 3.58}, "gap": 5.48}}, "change_in_the_crystal's_ionisation_energy_from_the_bare_film_as_the_faces'_mean": {"r²SCAN+rVV10": 0.5, "one-shot HSE06": 0.5, "HSE06": 0.54, "methods_agree_on_the_sign": "yes"}}, "r²SCAN+rVV10_structure": {"about": "Coordinations are Hoppe's effective ones, with their weighted bond lengths. An anion's charge is Bader's, with its hydrogens'. A face's anions are those down to 1.2 Å under its outer layer of cations.", "space_group_within_0.05_A": "Pca2_1", "its_cut_leaves_two_like_faces": true, "the_crystal": {"coordination": 6.8, "bond_A": 2.151, "bader_charge_e": 2.68, "anions": ["8 O on 3 cations at 2.12 Å, -1.33 e", "8 O on 4 cations at 2.19 Å, -1.35 e"]}, "layers_of_cations_from_the_top": {"coordination": [6.9, 6.8, 6.8, 6.8, 6.8, 6.9], "bond_A": [2.107, 2.153, 2.151, 2.151, 2.153, 2.107], "bader_charge_e": [2.79, 2.68, 2.68, 2.68, 2.68, 2.79]}, "spacings_between_them_A": [2.707, 2.334, 2.71, 2.333, 2.707], "their_changes_from_the_crystal's_percent": [-0.1, 0.4, 0.0, 0.4, -0.1], "each_face's_anions_and_any_foreign_ones_inside": {"top": ["4 F on 2 cations at 2.12 Å, -0.74 e", "2 O on 3 cations at 2.11 Å, -1.32 e"], "bottom": ["4 F on 2 cations at 2.12 Å, -0.74 e", "2 O on 3 cations at 2.11 Å, -1.32 e"]}, "cell_A": [[5.085, 0.0, 0.0], [0.0, 5.263, 0.0], [0.0, 0.0, 29.2]], "fractional_positions": {"F": "0.5305 0.7975 0.7607; 0.0305 0.7022 0.7607; 0.4798 0.2681 0.7454; 0.9798 0.2317 0.7454; 0.9799 0.7318 0.2547; 0.4798 0.7679 0.2546; 0.0302 0.2022 0.2393; 0.5303 0.2973 0.2393", "Zr": "0.2455 0.9648 0.7190; 0.7455 0.5350 0.7190; 0.7476 0.0320 0.6263; 0.2476 0.4676 0.6263; 0.2534 0.9662 0.5464; 0.7534 0.5335 0.5464; 0.2534 0.4662 0.4536; 0.7534 0.0335 0.4536; 0.2476 0.9676 0.3737; 0.7476 0.5320 0.3737; 0.2455 0.4647 0.2810; 0.7454 0.0349 0.2810", "O": "0.8859 0.8647 0.6848; 0.3859 0.6351 0.6848; 0.3725 0.1269 0.6594; 0.8725 0.3729 0.6594; 0.0027 0.7601 0.5937; 0.5026 0.7396 0.5937; 0.4971 0.2618 0.5789; 0.9971 0.2379 0.5789; 0.1294 0.6245 0.5138; 0.6294 0.8751 0.5138; 0.6294 0.3751 0.4862; 0.1294 0.1245 0.4862; 0.9970 0.7379 0.4211; 0.4971 0.7617 0.4211; 0.5026 0.2396 0.4063; 0.0026 0.2601 0.4063; 0.8724 0.8729 0.3406; 0.3724 0.6268 0.3406; 0.3858 0.1350 0.3152; 0.8858 0.3646 0.3152"}}, "notes_on_the_results": {"doubts": ["It lies on another cut of the crystal than the one that breaks the fewest bonds, on which it ended higher or left its phase. Like films may lie on either cut, and a difference between them can be mainly due to that.", "The bare film that its change counts from lies on another cut of the crystal, so that change includes rearranging the film from one cut to the other.", "The bare film that its change counts from is only metastable, 0.33 J/m² over one that has left the phase, in r²SCAN+rVV10."]}, "run_times": ["a crystal's r²SCAN+rVV10 relaxation in VASP, with steps from PET-MAD, 2 runs (12 to 24 atoms): 274 to 554 s each on 16 vCPUs (AMD EPYC).", "a search of the faces with the learned potential PET-MAD, 5 runs (36 to 40 atoms): 190 to 404 s each on 16 vCPUs (AMD EPYC, Intel Xeon).", "a film's r²SCAN+rVV10 relaxation in VASP, with steps from PET-MAD, 6 runs (36 to 40 atoms): 351 to 1,278 s each on 16 vCPUs (AMD EPYC, Intel Xeon).", "relaxations with the learned potential PET-MAD, 8 runs (36 to 40 atoms): 26 to 71 s each on 8 vCPUs (AMD EPYC, Intel Xeon).", "a film's single points in VASP, in r²SCAN+rVV10, r²SCAN, PBEsol and the LDA, with Bader's charges by critic2, 2 runs (36 to 40 atoms): 702 to 792 s each on 16 vCPUs (AMD EPYC).", "a film's one-shot HSE06 single point in VASP, after one in r²SCAN+rVV10, 2 runs (36 to 40 atoms): 378 to 485 s each on 16 vCPUs (AMD EPYC, Intel Xeon).", "a film's HSE06 single point in VASP, after one in r²SCAN+rVV10, 2 runs (36 to 40 atoms): 2,006 to 2,020 s each on 32 vCPUs (Intel Xeon).", "a crystal's single points in VASP, in r²SCAN+rVV10, r²SCAN, PBEsol and the LDA, with Bader's charges by critic2 (24 atoms): 333 s on 8 vCPUs (AMD EPYC).", "a crystal's one-shot HSE06 single point in VASP, after one in r²SCAN+rVV10, 2 runs (24 atoms): 216 to 330 s each on 16 vCPUs (AMD EPYC).", "a crystal's HSE06 single point in VASP, after one in r²SCAN+rVV10, 3 runs (12 to 24 atoms): 1,148 to 4,087 s each on 32 vCPUs (AMD EPYC).", "a crystal's single points in VASP, in r²SCAN+rVV10, r²SCAN, PBEsol and the LDA, with Bader's charges by critic2, 2 runs (12 to 24 atoms): 179 to 523 s each on 16 vCPUs (AMD EPYC).", "a crystal's one-shot HSE06 single point in VASP, after one in r²SCAN+rVV10 (12 atoms): 197 s on 8 vCPUs (AMD EPYC).", "a molecule's r²SCAN+rVV10 relaxation in VASP, and its single points in the other functionals, 2 runs (2 to 3 atoms): 457 to 496 s each on 16 vCPUs (AMD EPYC)."]}